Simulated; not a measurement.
{"compound": "Lu(C11H20NO2)3", "formula": "C33H60LuN3O6", "g_per_mol": 769.8, "ligands_with_charges_guessed_from_their_bond_lengths": {"C11H20NO2": "COCCN=C(C)C=C([O-])C(C)(C)C, bound 2 by 1 N and 1 O, 1 by 1 N and 2 O in the start"}, "crystal": "This packing is hypothetical. The start is the measured structure of Er(C11H20NO2)3 (Nikki L. Edleman et al., 2002, doi:10.1021/ic020299h; COD 4318579), with its Er replaced by Lu. A real crystal of the compound, if there is one, may pack or join in another way, which would probably make it less volatile. As it's used here, it's in P-1 and is made of molecules, with 2 C33H60LuN3O6 in a primitive cell.", "method": "Plane-wave PAW DFT in VASP 6.6.1, at 520 eV, without spin–orbit coupling. rev-vdW-DF2 relaxed the crystal, with its cell and in its starting symmetry unless a mode at Γ proved clearly unstable, and the free molecule. r²SCAN-D4, r²SCAN+rVV10 and, in all but the dearest crystals, PBE0-D4 are single points on those structures. The compound is taken to stay this crystal and to evaporate whole: melting, other crystal forms, the loss of a ligand and decomposition weren't calculated, so a value doesn't show that it can be sublimed. Each molecule is in a cube that keeps it over 9 Å from its images, with a dipole correction. The crystal's k-mesh is 2×2×1 for its energies, in a primitive cell of 10.0×10.8×18.1 Å, and repeats over at least 10.5 Å for its relaxation. PBE0's exact exchange is cut off at 7 Å in both phases. No larger or smaller molecule was tried in the vapour. Its vibrations weren't calculated, so it has no vapour pressure, and the crystal's stability is untested.", "known_errors": ["In a check against measurements, rev-vdW-DF2 met our marks for enthalpies and temperatures, but missed our mark for changes between like compounds. They're mostly halides, carbonyls, cyclopentadienyls and β-diketonates, with no amide or alkoxide. Some vibrations, single points and gases' shapes were redone after its first scores.", "On 69 measured crystals the enthalpy's mean error was 13% in rev-vdW-DF2, 13% in r²SCAN-D4, 19% in r²SCAN+rVV10 and 11% in PBE0-D4, with biases of +8%, +3%, +17% and +3%. Part of that is the measurements', as two of one compound differ by 13% on average, in the 39 that have several. In rev-vdW-DF2 the change between 92 like pairs was off by 14 kJ/mol (81% of its mean size), with the right sign in 40 of the 53 changes of 10 kJ/mol or more.", "On 29, the kelvins at which a measured pressure is reached were off by 8%, 12%, 8% and 12%, in that order of methods, and the pressures by a mean 1.0, 1.6, 1.0 and 1.7 powers of ten. For the 16 metal-organics, hypothetical packings included, log10 of the calculated pressure over the measured one averaged +1.2, +1.9, +0.1 and +2.4, and 9 M(acac)3's entropies of sublimation were 12 to 20% too high, which r²SCAN+rVV10's high enthalpies offset.", "Hypothetical packings were off by 24% in 25 enthalpies and 15% in 6 temperatures, in rev-vdW-DF2. The worst temperature, ZrBr4's, was off by -44%.", "A second DFT program, our DFT code, repeated 44 early crystals' static energies on the same structures. It differed by a mean 1.5% in r²SCAN+rVV10, but was always lower in rev-vdW-DF2: by 4 to 7% for compounds with carbon, and by up to 18% for halides.", "In small crystals, 680 eV (six tested) or finer grids (five) moved the static energies by 0.6% at most. Another 3 Å on the least vacuum and the mesh's least repeat (eleven) moved them by up to 0.3%, or 2% in SbI3. A larger cell for the vibrations moved six crystals' entropies by up to 1.6%, and their lowest optical modes by up to 7%, but in 39 whose first cell had forces of over 0.04 eV/Å it moved the entropy by up to 6%, and in 17 of those a low mode by 10 to 58%. ", "For a random 30 early molecules of over 35 atoms, a longer search of the gas's shapes, from another seed, gained at most 0.6 kJ/mol (0.3% of the static energy). "], "spin": {"net_unpaired_electrons": "0", "about": "No other spin of the crystal's own molecule was calculated. The 4f shell of Lu is held in the core, and isn't counted."}, "sublimation": [{"change": "Lu(C11H20NO2)3, crystal → Lu(C11H20NO2)3, gas", "static_energy_kJ_per_mol": {"rev-vdW-DF2": 186.5, "r²SCAN-D4": 160.4, "r²SCAN+rVV10": 193.6, "PBE0-D4": 147.2, "range": "46.4 kJ/mol, 27% of their mean size"}, "enthalpy_at_298_K_kJ_per_mol_guessed_as_2RT_less": {"rev-vdW-DF2": 181.6, "r²SCAN-D4": 155.4, "r²SCAN+rVV10": 188.7, "PBE0-D4": 142.3, "range": "46.4 kJ/mol, 28% of their mean size"}}], "parts_of_the_first_static_energy_kJ_per_mol": {"parting_the_rigid_molecules_in_rev-vdW-DF2": 205.9, "their_relaxing_in_the_gas_in_rev-vdW-DF2": -19.4, "the_D4_term_of_r²SCAN-D4": 119.4, "the_D4_term_of_PBE0-D4": 186.1}, "in_rev-vdW-DF2": {"mean_bonds_Å": {"relaxed_crystal": {"Lu–O": 2.227, "Lu–N": 2.425}, "gas": {"Lu–O": 2.233, "Lu–N": 2.419}}, "crystal": {"density_g_per_cm3": 1.44, "short_contacts_between_molecules_Å": {"C···H": 2.71, "H···H": 2.21, "O···H": 2.6}, "space_group": "P-1", "hall_symbol": "-P 1", "cell_Å_and_degrees": [9.985, 10.826, 18.056, 103.374, 96.53, 107.475], "fractional_sites": "Lu 0.1486 0.4349 0.2248; O 0.8719 0.5108 0.4262; O 0.2806 0.1083 0.3416; O 0.3418 0.5605 0.3085; O 0.9517 0.2707 0.1702; O 0.0477 0.5329 0.1542; O 0.2432 0.2621 0.1683; N 0.0646 0.5768 0.3161; N 0.1131 0.2854 0.3128; N 0.3148 0.5095 0.1458; C 0.2933 0.7401 0.3898; C 0.8708 0.1353 0.2521; C 0.2286 0.6778 0.1101; C 0.1400 0.6928 0.3677; C 0.9965 0.1867 0.3125; C 0.3333 0.6141 0.1174; C 0.3854 0.6760 0.3612; C 0.8529 0.1773 0.1859; C 0.0904 0.6317 0.1243; C 0.8090 0.4232 0.4702; C 0.3701 0.0359 0.3129; C 0.0691 0.7887 0.4074; C 0.9835 0.1208 0.3783; C 0.4673 0.6704 0.0868; C 0.1635 0.1203 0.1480; C 0.5981 0.8667 0.4569; C 0.6151 0.7692 0.3199; C 0.6004 0.6305 0.4147; C 0.6879 0.2205 0.0879; C 0.7362 0.0013 0.0608; C 0.5831 0.0514 0.1574; C 0.8293 0.5908 0.0800; C 0.0084 0.7696 0.0425; C 0.9846 0.8015 0.1827; C 0.8344 0.4444 0.3450; C 0.3428 0.2499 0.3516; C 0.9079 0.5385 0.2997; C 0.2369 0.3204 0.3756; C 0.4218 0.4429 0.1451; C 0.3443 0.2923 0.1185; C 0.5487 0.7375 0.3894; C 0.7138 0.1121 0.1239; C 0.9793 0.6987 0.1063; H 0.3405 0.8369 0.4339; H 0.7813 0.0561 0.2606; H 0.2564 0.7620 0.0849; H 0.8542 0.4755 0.5318; H 0.8343 0.3286 0.4554; H 0.6908 0.3969 0.4594; H 0.4783 0.0767 0.3506; H 0.3825 0.0412 0.2535; H 0.3197 0.9301 0.3120; H 0.0228 0.8313 0.3652; H 0.1479 0.8734 0.4529; H 0.9823 0.7365 0.4332; H 0.0668 0.0749 0.3854; H 0.8776 0.0431 0.3676; H 0.9962 0.1964 0.4338; H 0.5654 0.6941 0.1300; H 0.4680 0.7624 0.0710; H 0.4725 0.5971 0.0342; H 0.2388 0.0635 0.1479; H 0.0945 0.0880 0.0899; H 0.0981 0.1034 0.1918; H 0.5703 0.9491 0.4403; H 0.7156 0.9008 0.4753; H 0.5516 0.8503 0.5078; H 0.5827 0.6782 0.2704; H 0.7331 0.8077 0.3365; H 0.5803 0.8465 0.3007; H 0.5671 0.5368 0.3669; H 0.5548 0.6063 0.4647; H 0.7180 0.6668 0.4319; H 0.7791 0.2676 0.0633; H 0.6720 0.3015 0.1320; H 0.5908 0.1749 0.0417; H 0.8327 0.0432 0.0381; H 0.6435 0.9582 0.0118; H 0.7487 0.9190 0.0841; H 0.5700 0.1289 0.2049; H 0.5904 0.9673 0.1802; H 0.4851 0.0118 0.1118; H 0.7994 0.5429 0.1259; H 0.8247 0.5114 0.0280; H 0.7502 0.6384 0.0654; H 0.1131 0.8507 0.0584; H 0.0043 0.6981 0.9870; H 0.9263 0.8165 0.0328; H 0.0911 0.8797 0.2043; H 0.9597 0.7501 0.2279; H 0.9054 0.8521 0.1742; H 0.7163 0.4121 0.3247; H 0.8649 0.3528 0.3335; H 0.3732 0.2682 0.2969; H 0.4418 0.2922 0.3974; H 0.8694 0.4834 0.2375; H 0.8713 0.6266 0.3093; H 0.2066 0.2992 0.4293; H 0.2950 0.4294 0.3896; H 0.4846 0.4696 0.2048; H 0.4987 0.4686 0.1070; H 0.2852 0.2603 0.0577; H 0.4186 0.2355 0.1231"}, "gas": {"Lu(C11H20NO2)3": {"search": "The learned potential OrbMol-v2 relaxed 40 shaken starts, with any groups turned, and no other isomer tried. DFT relaxed the shape that it has in the crystal's start, and the potential's lowest. The second ended lower, by 0.3 kJ/mol.", "ligand_atoms_at_bonding_distance": "Lu has 3 N and 4 O", "dipole_D": 3.7, "structure_Å": "Lu -0.371 0.005 0.084; O 3.911 -1.857 -1.950; O -1.031 3.574 -2.870; O -0.177 1.855 1.200; O -0.452 -1.434 -1.507; O 0.011 -1.707 1.343; O -2.429 0.779 -1.014; N 1.965 0.105 0.513; N 0.445 1.213 -1.914; N -2.257 -0.103 1.575; C 2.026 1.980 2.052; C 0.412 -0.596 -3.534; C -1.518 -1.799 3.136; C 2.621 0.877 1.354; C 0.665 0.760 -3.134; C -2.410 -0.777 2.703; C 0.703 2.391 1.990; C -0.087 -1.616 -2.737; C -0.379 -2.223 2.459; C 4.424 -1.649 -3.257; C -2.241 4.313 -2.854; C 4.073 0.607 1.708; C 1.252 1.637 -4.227; C -3.573 -0.499 3.640; C -2.720 0.564 -2.406; C 1.235 4.213 3.730; C -0.850 2.832 3.863; C -0.575 4.542 2.037; C 0.613 -3.953 -2.319; C -1.722 -3.453 -3.113; C 0.215 -3.254 -4.694; C 0.775 -4.364 1.905; C -0.029 -4.032 4.254; C 1.874 -2.652 3.385; C 3.361 -0.659 -1.400; C -0.440 3.500 -1.569; C 2.664 -1.032 -0.095; C 0.790 2.607 -1.622; C -3.225 0.928 1.225; C -3.629 0.750 -0.220; C 0.157 3.502 2.904; C -0.238 -3.058 -3.244; C 0.536 -3.326 3.017; H 2.688 2.513 2.730; H 0.672 -0.837 -4.562; H -1.768 -2.286 4.074; H 4.814 -2.613 -3.611; H 5.245 -0.905 -3.255; H 3.631 -1.298 -3.945; H -2.645 4.306 -3.875; H -2.072 5.361 -2.537; H -2.980 3.857 -2.163; H 4.147 -0.294 2.342; H 4.498 1.447 2.271; H 4.698 0.432 0.822; H 1.260 1.101 -5.184; H 2.293 1.918 -3.992; H 0.674 2.565 -4.343; H -3.583 0.554 3.965; H -3.504 -1.130 4.534; H -4.543 -0.704 3.158; H -3.466 1.305 -2.743; H -3.114 -0.457 -2.554; H -1.789 0.693 -2.963; H 1.745 3.521 4.419; H 0.769 5.004 4.339; H 1.993 4.687 3.087; H -0.347 2.088 4.501; H -1.638 2.316 3.296; H -1.318 3.590 4.513; H -1.359 4.065 1.432; H 0.127 5.049 1.354; H -1.041 5.308 2.678; H 0.279 -3.853 -1.276; H 1.678 -3.674 -2.370; H 0.514 -5.009 -2.622; H -2.068 -3.308 -2.080; H -1.857 -4.512 -3.385; H -2.352 -2.845 -3.784; H 1.281 -3.006 -4.822; H -0.373 -2.640 -5.394; H 0.081 -4.309 -4.981; H -0.169 -4.856 1.617; H 1.474 -5.140 2.257; H 1.199 -3.887 1.011; H -0.156 -3.338 5.100; H -1.000 -4.506 4.043; H 0.669 -4.822 4.576; H 1.733 -1.909 4.187; H 2.297 -2.140 2.510; H 2.596 -3.408 3.736; H 2.630 -0.221 -2.100; H 4.166 0.088 -1.234; H -1.175 3.095 -0.848; H -0.148 4.516 -1.229; H 1.918 -1.810 -0.325; H 3.399 -1.496 0.587; H 1.511 3.035 -2.338; H 1.264 2.644 -0.627; H -2.749 1.922 1.338; H -4.142 0.927 1.836; H -4.136 -0.223 -0.371; H -4.303 1.562 -0.555"}}}, "run_times": ["r²SCAN single point on a molecule, to choose its spin, in VASP (103 atoms): 140 s on 32 vCPUs (Intel Xeon).", "rev-vdW-DF2 relaxation of a crystal and its cell in VASP (206 atoms): 2,053 s on 32 vCPUs (AMD EPYC).", "single points on a crystal, up to r²SCAN+rVV10, in VASP (206 atoms): 1,615 s on 32 vCPUs (AMD EPYC).", "single points on a crystal, up to PBE0, in VASP (206 atoms): 20,957 s on 32 vCPUs (Intel Xeon).", "rev-vdW-DF2 single point on a molecule in its crystal's shape, in VASP (103 atoms): 238 s on 32 vCPUs (Intel Xeon).", "a search of a molecule's shapes, with the learned potential OrbMol-v2 (103 atoms): 712 s on 8 vCPUs (AMD EPYC).", "rev-vdW-DF2 relaxation of a molecule in VASP, 2 runs (103 atoms): 1,865 to 2,114 s each on 32 vCPUs (Intel Xeon).", "single points on a molecule, up to r²SCAN+rVV10, in VASP (103 atoms): 2,316 s on 32 vCPUs (AMD EPYC).", "single points on a molecule, up to PBE0, in VASP (103 atoms): 3,827 s on 32 vCPUs (AMD EPYC)."]}